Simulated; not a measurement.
{"formula": "Ir2InGa2", "space_group": "P4/mbm", "property": "Bader charges", "method": {"name": "r²SCAN, with Bader's analysis of the density", "program": "our DFT code", "known_error": "In our tests on over 100 crystals, our DFT code's and VASP's mean charges of an element differed by 0.01 e in the median, and by about 0.3 e at most, in perchlorates, where our DFT code's match a calculation with all the electrons."}, "notes": ["A Bader charge is not an oxidation state: in a salt it's usually smaller, and in an alloy it also counts how the atoms share the space.", "Our own script averages the atoms' charges, and gives any maximum of the density on a bond between two like atoms of a non-metal or metalloid to those atoms.", "Electrons between the atoms, as in an electride, count as an atom's unless the density has a maximum there.", "The values leave out spin–orbit coupling."], "values": {"mean_charges_e": {"Ir": -1.04, "In": 0.64, "Ga": 0.72}, "mean_basin_volumes_Å3": {"Ir": 19.9, "In": 16.9, "Ga": 11.4}}, "structure": {"cell": {"a": 7.343, "c": 2.954}, "sites": [["Ir", "4g", 0.1522, 0.6522, 0], ["In", "2a", 0, 0, 0], ["Ga", "4h", 0.3567, 0.8567, 0.5]], "relaxed_in": "r²SCAN", "starting_structure": "a calculated one from the Alexandria database"}, "ground_state": {"method": "r²SCAN", "program": "our DFT code", "energy_above_hull_meV_per_atom": 99, "magnetic_order": "none"}, "run_times": {"this_property": ["Our DFT code, r²SCAN single point with Bader charges (10 atoms, 550 k-points): 55 s on 4 vCPUs (Intel Xeon)."]}}